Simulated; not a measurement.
{"formula": "LuNiSi2", "space_group": "Cmcm", "property": "orbital make-up of the electronic states", "method": {"name": "r²SCAN, with Löwdin's projections of the states", "program": "our DFT code", "known_error": "In our tests on 61 crystals, our DFT code and VASP agreed within 0.05 eV on a centre and 1 point on a share nine times in ten, but another choice of orbitals often changes a share by 10 to 60% of itself, and typically moves a centre by 0.1 eV, or by 0.3 for an early metal's d and 0.7 for a metal's p."}, "notes": ["Our DFT code projects the states on free atoms' orbitals, made orthogonal by Löwdin's method, and our own script averages over energy, so counts and shares are approximate.", "A shell's centre is the mean energy of the middle 80% of its filled states, over all its element's atoms, and its marks are the means around their 10% and 90% points. Its count includes its share of the bonds, so a formally empty shell has one too.", "Energies are from the Fermi level, and states are counted down to −12 eV, or −17 for Lu 5d and Si 3p. A shell may have gaps between its marks, so its centre is a mean and needn't be a level. Weight in a distant band can pull a mark far out, and the centre too.", "Densities of states are of both spins, and are converged to about 5%, except beside narrow peaks and in dips. Those at the Fermi level are averaged over about 0.1 eV, so beside a steep edge they take in its tail.", "The rest of the states lies in shells that aren't named, such as most elements' outer s, or in no orbital, as between the atoms. Most metals' empty p shells aren't projected on, so their neighbours' counts and shares take in part of that weight.", "The d shell of Lu is wide enough to take in part of the neighbours' states, so its weight in the filled states and at the Fermi level can be too high.", "r²SCAN puts Lu's filled 4f levels too high, so their centre is too shallow.", "These states are calculated without spin–orbit coupling, which would split Lu 4f."], "caution": "The crystal's structure or ground state is in some doubt; see the notes after the results.", "structure": {"cell": {"a": 3.861, "b": 16.457, "c": 3.881}, "sites": [["Lu", "4c", 0, 0.105, 0.25], ["Ni", "4c", 0, 0.3251, 0.25], ["Si", "4c", 0, 0.4601, 0.25], ["Si", "4c", 0, 0.7494, 0.25]], "relaxed_in": "r²SCAN", "starting_structure": "a calculated one from the Materials Project"}, "values": {"filled_shells": {"Lu 5d": {"electrons_per_atom": 2.4, "centre_eV": -3.34, "lower_mark_eV": -9.0, "upper_mark_eV": -0.6}, "Lu 4f": {"electrons_per_atom": 14.0, "centre_eV": -4.94, "lower_mark_eV": -5.0, "upper_mark_eV": -4.9}, "Ni 3d": {"electrons_per_atom": 8.9, "centre_eV": -2.81, "lower_mark_eV": -4.5, "upper_mark_eV": -1.4}, "Si 3p": {"electrons_per_atom": 2.9, "centre_eV": -4.14, "lower_mark_eV": -8.3, "upper_mark_eV": -1.2}}, "states_at_the_fermi_level_per_eV_per_atom": 0.31, "mean_states_per_eV_per_atom_in_ranges_from_the_fermi_level": {"−1.5 to 0 eV": 0.45, "−0.3 to 0 eV": 0.32, "0 to 0.3 eV": 0.31, "0 to 1.5 eV": 0.24}, "shares_at_the_fermi_level_percent": {"Lu 5d": 36, "Si 3p": 28, "Ni 3d": 23, "the rest": 13}, "states_at_the_fermi_level_per_eV_per_atom_of_its_element": {"Lu 5d": 0.45, "Lu 4f": 0.003, "Ni 3d": 0.29, "Si 3p": 0.18}}, "ground_state": {"method": "r²SCAN", "program": "our DFT code", "energy_above_hull_meV_per_atom": 0, "magnetic_order": "none"}, "notes_on_the_results": {"notes": ["Within 1.5 eV of the Fermi level the density of states, per eV and atom and averaged over about 0.1 eV, is highest (0.63) at −1.25 eV. Within 1.5 eV of the Fermi level it is lowest (0.16) at +0.70 eV.", "The remaining notes are on the crystal's structure and ground state.", "Learned potentials relaxed some other structures of this formula and put them higher, and DFT didn't calculate them, so one may still be lower."]}, "run_times": {"this_property": ["Our DFT code, r²SCAN single point with density of states (8 atoms, 900 k-points, 5,508-point k-mesh for the density of states): 32 s on 16 vCPUs (AMD EPYC)."]}}